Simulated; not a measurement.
{"title": "CH₃Cl breaking its C–Cl bond, on bare Si₀.₅Ge₀.₅(100), with buckled dimers (p(2×2))", "sort": "an etchant's dissociation", "process": "chemical etching, by neutral molecules or atoms in a vacuum, with no ions, light or solvent", "equation": "the surface + CH₃Cl(g) → CH₃ (on 1 Ge) + Cl (on 1 Si)", "notation": "A star marks an atom that is bound to the rest of the solid, a dot a dangling bond, and (g) one molecule or atom in the gas.", "surface": "bare Si₀.₅Ge₀.₅(100), with buckled dimers (p(2×2)).", "molecules": ["CH₃Cl, chloromethane"], "series": [{"series": "A molecule breaks one of its bonds on a bare surface (the surface: bare Si₀.₅Ge₀.₅(100), with buckled dimers (p(2×2)))", "what_changes": "the etchant", "here": "CH₃Cl"}, {"series": "A molecule breaks one of its bonds on a bare surface (the etchant: CH₃Cl)", "what_changes": "the surface and its site", "here": "bare Si₀.₅Ge₀.₅(100), with buckled dimers (p(2×2))"}], "method": {"slab": "The slab was cut from the bulk crystal, with 7 atomic layers and an H-capped back. The lowest 2 layers and their H are held. For this record DFT relaxed all but the 32 held atoms of the slab's 72 (Ge₂₈Si₂₈H₁₆), in a periodic cell of 11.07 by 11.07 Å at 90° (1.22 nm²) that is 25 Å high. The cell's sides and the held atoms' places were set beforehand, with our DFT code, another plane-wave PAW code.", "dft": "Plane-wave PAW DFT in VASP 6.6.1, with a cutoff of 500 eV, a 2×2 mesh of k-points shifted from Γ by 0.5 and 0.5 of a step, Gaussian smearing of 0.01 eV and a dipole correction. Each gas is one molecule in a box, at the same cutoff. The PAW datasets are VASP's C_GW_new, Cl_h, Ge_GW, Ge_d, H_GW and Si, whose projectors are applied in real space on slabs. Of an element's two, the one with the d shell as valence is for its atoms in the bonds that the search named, those that leave, those bound to N, O or F before the step, and a gas's. Structures were converged on r²SCAN+rVV10's own forces, to 0.03 eV/Å unless a doubt says otherwise, by our optimiser, in which a learned potential only chooses the next point. Each energy is then a single point from a fresh start, with its total moment held at a whole number. Where a closed shell on a slab had orbitals that polarise easily, or a narrow gap, a start with opposed moments was tried too, and a triplet if that won, if the gap was narrow or, in r²SCAN+rVV10, if one atom had filled and empty levels close together. A molecule with a small gap was tried at other total moments. Other methods began from r²SCAN+rVV10's moments, and on a slab kept an open shell's total. The lowest state is given, and that search can miss a lower one. The values in HSE06-D3(BJ), rev-vdW-DF2 and RPBE are such single points on r²SCAN+rVV10's structures, and not those methods' own minima or saddles. RPBE has no dispersion term, so can put a state that dispersion binds, as it does a large adsorbed molecule, far too high. Short launches in RPBE start each run, seed its spins, and print the charges of r²SCAN+rVV10's orbitals, which they then hold still. Their energies and forces, of which VASP can warn, aren't used. HSE06's exact exchange is on VASP's coarser grid (PRECFOCK = Fast), which by an estimate puts about 1% of such cases off by 0.02 to 0.05 eV, or over 10% of a small value.", "search": "Paths were searched with the potential PET-MAD (PET-MAD-S 1.6, learned from r²SCAN without spin), with D3(BJ) added. From 16 choices of reacting atoms it relaxed 108 poses with the bonds half made, tried to climb from 16 of them to saddles, and drove the bonds from 10 other starts, and found 17 paths, repeats included. The choices were of these sorts: with only Cl drawn to Ge; with only Cl drawn to Si; with Cl drawn to Si and C to Ge; with Cl drawn to Ge and C to Si; with Cl drawn to Ge and C to Ge. 4 of the lowest paths were then tried in DFT. The record gives one that runs downhill from the gas if there is one, and otherwise the lowest, preferring those without side reactions. Each saddle has a negative curvature in DFT, and was followed down on both sides. A lower path, or another reaction altogether, may exist. Any barrier between the gas and the path's start wasn't searched for in DFT. Beside those counts, a second search from 40 new starts, with another learned potential, offered DFT no further path. The lowest product was sought from poses of the whole gas, and then by 212 relaxations in another learned potential, with the fragments set down at random sites or as in like cases' products. DFT relaxed 4 of the forms that those searches gave. The times that are listed leave out those searches' runs on the potentials.", "zero_point_terms": "They are harmonic, from the vibrations of 9 atoms at and around the reacting bonds, with all the others held. DFT's are from central differences of 0.03 Å, which soften the turning of an X–H, so that a free H₂'s or HF's reads up to about 200i cm⁻¹. "}, "known_errors": ["This sort of step hasn't been checked against measurements. Where 17 saddles from the same search were set against experiments, mostly for small molecules on silicon and metals, r²SCAN+rVV10's energy from the gas was off by 0.38 eV on average (70% of their mean size), and too low in 16. These checks, and any counts of repeated searches, are from calculations in our DFT code, another code. The quickest 26 of 28 steps that were searched afresh in both codes had the same sort of outcome, though in one a search found only a part of the path. Their r²SCAN+rVV10 barriers and other energies differed by a mean 0.018 eV (under 2%), and by at most 0.05 eV but for two reaction energies (0.13 and 0.28 eV), whose searches probably found different products. The other 2 weren't compared.", "In a random 44 steps with a whole barrier, a harder search from another seed moved that by a mean 0.04 eV (3%), and lowered no highest saddle by over 0.05 eV, but in two it found only a barrier 0.3 or 0.5 eV (5 or 48%) higher. Of eight with a partial or stray path, it lowered one by 1.05 eV (75% of those barriers' mean). Of 11 with no barrier, it gave a saddle in one. ", "Energies are electronic ones, extrapolated to no smearing, with no zero-point, thermal or entropy terms and no spin–orbit coupling. They hold for this slab and coverage, and the slab's size wasn't varied for this case.", "The usual search tries only some starts, at nearby pairs of sites, so for a dissociation it can miss a much easier route, such as an attack from another side or by a farther atom."], "doubts": ["The alloy is one random arrangement, with each layer half Ge and every dimer Si–Ge, whereas Ge gathers at a real face."], "reacting_bonds": {"mechanism_searched": "One C–Cl bond parts. The halves were drawn towards open atoms of the surface, but are free to end anywhere, or to part further.", "site_and_mechanism": "with only Cl drawn to Ge", "bonds_to_break": ["Cl77–C73"], "pairs_that_the_search_drew_together": ["Ge50–Cl77"]}, "outcome": "One saddle was found on the path. The lowest product found with no other bond of the gas parted is CH₃ (on 1 Si) + Cl (on 1 Si).", "values": [{"quantity": "barrier", "definition": "The energy of the saddle less that of the path's start.", "eV": {"r²SCAN+rVV10": 0.2, "HSE06-D3(BJ)": 0.32, "rev-vdW-DF2": 0.2, "RPBE": 0.25}, "agreement": "The slab's 3 methods with dispersion span 0.12 eV, or 60% of r²SCAN+rVV10's value.", "zero_point_term_to_add_eV": {"r²SCAN+rVV10": -0.05}}, {"quantity": "saddle's energy from the gas", "definition": "The energy of the saddle less that of the reactants apart. It's negative where the saddle lies below the gas's level.", "eV": {"r²SCAN+rVV10": -0.45, "HSE06-D3(BJ)": -0.34, "rev-vdW-DF2": -0.33, "RPBE": 0.36}, "agreement": "The slab's 3 methods with dispersion agree on the sign, and span 0.12 eV, or 27% of r²SCAN+rVV10's value. RPBE, without dispersion, has the opposite sign to r²SCAN+rVV10.", "zero_point_term_to_add_eV": {"r²SCAN+rVV10": -0.02}}, {"quantity": "reverse barrier", "definition": "The energy of the saddle less that of the path's end.", "eV": {"r²SCAN+rVV10": 2.36, "HSE06-D3(BJ)": 2.44, "rev-vdW-DF2": 2.11, "RPBE": 2.33}, "agreement": "The slab's 3 methods with dispersion span 0.33 eV, or 14% of r²SCAN+rVV10's value.", "zero_point_term_to_add_eV": {"r²SCAN+rVV10": -0.01}}, {"quantity": "largest rise", "definition": "Each method's own largest rise from one state to a later one, between the reactants and the products, among the states that it calculated. In r²SCAN+rVV10 it's from the path's start to the saddle.", "eV": {"r²SCAN+rVV10": 0.2, "HSE06-D3(BJ)": 0.32, "rev-vdW-DF2": 0.2, "RPBE": 0.36}, "agreement": "The slab's 3 methods with dispersion span 0.12 eV, or 60% of r²SCAN+rVV10's value.", "zero_point_term_to_add_eV": {"r²SCAN+rVV10": -0.05}}, {"quantity": "adsorption energy", "definition": "The energy of the path's start less that of the reactants apart. It's negative where the gas binds, before it reacts. Only places near the reacting sites were searched.", "eV": {"r²SCAN+rVV10": -0.65, "HSE06-D3(BJ)": -0.66, "rev-vdW-DF2": -0.53, "RPBE": 0.11}, "agreement": "The slab's 3 methods with dispersion agree on the sign, and span 0.13 eV, or 20% of r²SCAN+rVV10's value. RPBE, without dispersion, has the opposite sign to r²SCAN+rVV10.", "zero_point_term_to_add_eV": {"r²SCAN+rVV10": 0.03}}, {"quantity": "reaction energy", "definition": "The energy of the path's end less that of the reactants apart. It's negative where the step releases energy. The product is the minimum in which this path ends, and may not be the lowest.", "eV": {"r²SCAN+rVV10": -2.81, "HSE06-D3(BJ)": -2.78, "rev-vdW-DF2": -2.44, "RPBE": -1.97}, "agreement": "The slab's 3 methods with dispersion agree on the sign, and span 0.37 eV, or 13% of r²SCAN+rVV10's value. RPBE, without dispersion, has the same sign as r²SCAN+rVV10.", "zero_point_term_to_add_eV": {"r²SCAN+rVV10": -0.01}}, {"quantity": "reaction energy to the lowest product found", "definition": "The energy of the same bond's splitting, to the lowest product of a separate search over sites and conformers, which a learned potential proposed and DFT relaxed. No path to that product was calculated. This case's series take this value. In it C73 is bonded to H74, H76, H75 and Si49; Cl77 is bonded to Si53.", "eV": {"r²SCAN+rVV10": -3.16, "HSE06-D3(BJ)": -3.08, "rev-vdW-DF2": -2.76, "RPBE": -2.3}, "agreement": "The slab's 3 methods with dispersion agree on the sign, and span 0.40 eV, or 13% of r²SCAN+rVV10's value. RPBE, without dispersion, has the same sign as r²SCAN+rVV10."}], "rate_constants": {"about": "log₁₀ of rates in s⁻¹ over one saddle at one site, by harmonic transition-state theory. Each takes its method's energies, and r²SCAN+rVV10's quantum vibrations of the atoms that the zero-point terms cover, with those under 50 cm⁻¹ raised to that. The spread is that of the methods with dispersion. It isn't the whole error, since tunnelling, other paths, anharmonic motion and the other atoms' entropy are left out. None is given where a barrier is too low for the theory, or from a molecule that the method binds by under 3kT. They haven't been checked against measurements, and aren't rates of growth or etching.", "tables": [{"of": "From the gas over the saddle. It's for a free site and an ideal gas at 1 Torr, and holds while adsorbed molecules mostly desorb again. None is given where they would mostly fill the site. ", "rates": [{"celsius": 600, "log10_per_second": {"r²SCAN+rVV10": null, "HSE06-D3(BJ)": 4.5, "rev-vdW-DF2": 4.4, "RPBE": 0.4}}]}, {"of": "From the path's start over the saddle. The molecule can desorb instead, so this doesn't rank gases by how readily they react.", "rates": [{"celsius": 25, "log10_per_second": {"r²SCAN+rVV10": 9.6, "HSE06-D3(BJ)": 7.5, "rev-vdW-DF2": 9.7, "RPBE": null}, "spread_in_decades": 2.2}, {"celsius": 250, "log10_per_second": {"r²SCAN+rVV10": 10.8, "HSE06-D3(BJ)": 9.7, "rev-vdW-DF2": 10.9, "RPBE": null}, "spread_in_decades": 1.2}, {"celsius": 600, "log10_per_second": {"r²SCAN+rVV10": 11.6, "HSE06-D3(BJ)": 10.8, "rev-vdW-DF2": 11.6, "RPBE": null}, "spread_in_decades": 0.8}]}, {"of": "Backwards from the path's end over the saddle. ", "rates": [{"celsius": 25, "log10_per_second": {"r²SCAN+rVV10": -27.1, "HSE06-D3(BJ)": -28.5, "rev-vdW-DF2": -22.8, "RPBE": -26.6}, "spread_in_decades": 5.7}, {"celsius": 250, "log10_per_second": {"r²SCAN+rVV10": -9.9, "HSE06-D3(BJ)": -10.7, "rev-vdW-DF2": -7.5, "RPBE": -9.6}, "spread_in_decades": 3.2}, {"celsius": 600, "log10_per_second": {"r²SCAN+rVV10": -0.8, "HSE06-D3(BJ)": -1.2, "rev-vdW-DF2": 0.7, "RPBE": -0.6}, "spread_in_decades": 1.9}]}]}, "states": {"about": "All of these are r²SCAN+rVV10's, unless a key names another method. An atom's number is its place in the cell, and a bonded neighbour is any atom within about 1.3 times the sum of the covalent radii, which at a saddle can be a mere contact. Energies count from the surface before the step, with any arriving gas far away. An imaginary wavenumber is from DFT's curvature along a direction that the optimiser's model gave, so its size is roughly a lower limit. Stiff vibrations are the harmonic ones above 1300 cm⁻¹, of the atoms around the reacting bonds alone. A slab's gap and edges are those of the whole thin slab at its k-points, surface states and underside included, so they aren't the material's own. Those points omit Γ, so they can overstate even the slab's gap, and serve only to compare states. Where a molecule has no bound empty level, its LUMO is a state of its box. The dipole is the whole cell's, and is positive where its positive end is on top. Bader's charges are left out where their basins were doubtful, and on a slab with covalent bonds between like atoms, where their signs can mislead. Hirshfeld's are on another scale, and are usually several times smaller. ", "in_order": [{"state": "the surface before the step", "is": "a minimum", "bonded_neighbours_Å": {"Ge50": "Si53 2.45, Si47 2.47, Si42 2.50"}, "hirshfeld_charges_e": {"Ge50": -0.06}, "gap_eV": {"r²SCAN+rVV10": 0.57, "HSE06-D3(BJ)": 0.92}, "band_edges_from_the_vacuum_eV": {"r²SCAN+rVV10": {"highest_filled": -5.29, "lowest_empty": -4.72}, "HSE06-D3(BJ)": {"highest_filled": -5.42, "lowest_empty": -4.51}}, "dipole_e_Å": -0.19}, {"state": "the arriving gas", "is": "a molecule of CH₃Cl", "lengths_Å": {"Cl77–C73": 1.78}, "stiff_vibrations_per_cm": [1367, 1470, 1471, 3061, 3165, 3166], "bonded_neighbours_Å": {"C73": "H74 1.09, H75 1.09, H76 1.09, Cl77 1.78", "Cl77": "C73 1.78"}, "hirshfeld_charges_e": {"C73": -0.07, "Cl77": -0.09}, "homo_lumo_gap_eV": {"r²SCAN+rVV10": 7.01, "HSE06-D3(BJ)": 7.53}}, {"state": "the path's start", "is": "a minimum", "energy_eV": -0.65, "lengths_Å": {"Cl77–C73": 1.81, "Ge50–Cl77": 4.07}, "stiff_vibrations_per_cm": [1319, 1435, 1437, 3055, 3177, 3191], "bonded_neighbours_Å": {"Ge50": "Si53 2.44, Si47 2.46, Si42 2.49", "C73": "H75 1.09, H74 1.09, H76 1.09, Cl77 1.81", "Cl77": "C73 1.81, Si49 2.40"}, "hirshfeld_charges_e": {"Ge50": -0.1, "C73": -0.06, "Cl77": 0.13}, "gap_eV": {"r²SCAN+rVV10": 0.62, "HSE06-D3(BJ)": 0.96}, "dipole_e_Å": 0.15, "other_bonds_since_the_reactants": "Si49–Cl77 formed"}, {"state": "the saddle", "is": "a saddle", "energy_eV": -0.45, "lengths_Å": {"Cl77–C73": 2.12, "Ge50–Cl77": 4.09}, "imaginary_wavenumber_per_cm": 388, "stiff_vibrations_per_cm": [1377, 1385, 3091, 3280, 3285], "bonded_neighbours_Å": {"Ge50": "Si53 2.44, Si47 2.46, Si42 2.49", "C73": "H74 1.08, H76 1.08, H75 1.08, Cl77 2.12", "Cl77": "C73 2.12, Si49 2.25"}, "hirshfeld_charges_e": {"Ge50": -0.09, "C73": -0.05, "Cl77": 0.04}, "gap_eV": {"r²SCAN+rVV10": 0.61, "HSE06-D3(BJ)": 0.97}, "dipole_e_Å": 0.05, "other_bonds_since_the_reactants": "Si49–Cl77 formed"}, {"state": "the path's end", "is": "a minimum", "energy_eV": -2.81, "lengths_Å": {"Cl77–C73": 4.03, "Ge50–Cl77": 4.09}, "stiff_vibrations_per_cm": [1439, 1440, 3032, 3131, 3134], "bonded_neighbours_Å": {"Ge50": "Si53 2.43, Si47 2.45, Si42 2.48", "C73": "H75 1.09, H74 1.09, H76 1.09, Ge54 1.96", "Cl77": "Si49 2.10"}, "hirshfeld_charges_e": {"Ge50": -0.06, "C73": -0.18, "Cl77": -0.13}, "gap_eV": {"r²SCAN+rVV10": 0.54, "HSE06-D3(BJ)": 0.79}, "dipole_e_Å": -0.19, "other_bonds_since_the_reactants": "Si49–Cl77 and Ge54–C73 formed"}]}, "structures": {"about": "Positions in Å of the reacting groups and the atoms that hold them, with the vacuum along +z. The minima and saddles are r²SCAN+rVV10's. The slab is periodic in its plane, so two bonded atoms may be printed a cell apart.", "the path's start": "Si42 7.05 6.89 13.88; Si47 9.65 9.53 13.99; Si49 6.20 4.92 14.87; Ge50 8.68 7.85 15.50; Si53 10.38 6.30 14.68; Ge54 2.35 8.94 15.46; C73 4.52 6.86 16.96; H74 3.70 6.45 16.37; H75 4.20 7.13 17.97; H76 5.01 7.69 16.45; Cl77 5.75 5.54 17.14", "the saddle": "Si42 7.04 6.88 13.89; Si47 9.65 9.53 13.99; Si49 6.15 4.97 14.99; Ge50 8.67 7.85 15.50; Si53 10.35 6.29 14.68; Ge54 2.37 8.87 15.37; C73 4.13 7.14 16.63; H74 3.51 6.50 16.01; H75 3.79 7.36 17.63; H76 4.79 7.84 16.15; Cl77 5.59 5.66 17.06", "the path's end": "Si42 7.01 6.85 13.89; Si47 9.60 9.53 13.97; Si49 6.06 5.05 15.11; Ge50 8.62 7.86 15.48; Si53 10.30 6.29 14.68; Ge54 2.29 8.93 15.13; C73 2.62 8.68 17.05; H74 3.38 7.91 17.18; H75 1.69 8.37 17.53; H76 2.96 9.62 17.48; Cl77 5.43 5.80 16.97"}, "run_times": ["search for the step's paths with the learned potential PET-MAD and D3(BJ) (77 atoms): 1,898 s on 16 vCPUs (AMD EPYC).", "starts for a second search with the learned potential PET-MAD and D3(BJ) (77 atoms): 204 s on 8 vCPUs (AMD EPYC).", "searches for saddles and their ends with a learned potential, and not DFT (77 atoms): 103 s on one shared H100.", "r²SCAN+rVV10 relaxation in VASP, with the learned potential PET-MAD choosing the steps (72 atoms): 555 s on 16 vCPUs (AMD EPYC).", "r²SCAN+rVV10 single point in VASP, after a rough start in RPBE, 12 runs (72 to 77 atoms): 845 to 1,784 s each on 32 vCPUs (AMD EPYC, Intel Xeon).", "r²SCAN+rVV10 relaxation of a molecule in VASP, with the learned potential PET-MAD choosing the steps (5 atoms): 103 s on 8 vCPUs (AMD EPYC).", "r²SCAN+rVV10 single point of a molecule in VASP, after a rough start in RPBE (5 atoms): 135 s on 8 vCPUs (AMD EPYC).", "r²SCAN+rVV10 search for saddles and their ends in VASP, with the learned potential PET-MAD choosing the steps (77 atoms): 5,049 s on 32 vCPUs (AMD EPYC).", "r²SCAN+rVV10 relaxation in VASP, with the learned potential PET-MAD choosing the steps, 9 runs (77 to 79 atoms): 298 to 4,947 s each on 32 vCPUs (AMD EPYC, Intel Xeon).", "rev-vdW-DF2 single point in VASP, after a rough start in RPBE, 5 runs (72 to 77 atoms): 739 to 1,301 s each on 16 vCPUs (AMD EPYC, Intel Xeon).", "RPBE single point in VASP, after a rough start in RPBE, 5 runs (72 to 77 atoms): 398 to 589 s each on 16 vCPUs (AMD EPYC, Intel Xeon).", "HSE06-D3(BJ) single point in VASP, after a rough start in RPBE, 5 runs (72 to 77 atoms): 776 to 3,574 s each on 32 vCPUs (AMD EPYC).", "rev-vdW-DF2 single point of a molecule in VASP, after a rough start in RPBE (5 atoms): 41 s on 8 vCPUs (AMD EPYC).", "RPBE single point of a molecule in VASP, after a rough start in RPBE (5 atoms): 19 s on 8 vCPUs (AMD EPYC).", "HSE06-D3(BJ) single point of a molecule in VASP, after a rough start in RPBE (5 atoms): 31 s on 8 vCPUs (AMD EPYC).", "r²SCAN+rVV10 force constants by finite differences in VASP, 4 runs (72 to 77 atoms): 2,815 to 5,681 s each on 32 vCPUs (AMD EPYC, Intel Xeon).", "r²SCAN+rVV10 force constants by finite differences in VASP (5 atoms): 600 s on 8 vCPUs (AMD EPYC)."]}